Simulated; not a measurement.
{"formula": "CsMnAs", "space_group": "P4/nmm", "property": "electronic permittivity and Born charges", "method": {"name": "HSE06 perturbation theory, with the ions held, on the structure from r²SCAN+rVV10, in its magnetic order", "program": "dft", "known_error": "In our tests of HSE06 on 15 magnetic insulators, beside four in which it gave no value or didn't finish, the electronic permittivity was typically 6% from the measured one, and no crystal's mean error was much over 10%, except in two compounds of Eu, whose values were 20 and 51% too high, but no tested crystal was made of layers or chains."}, "notes": ["The indices and the reflectance, at normal incidence, hold well below the gap and above the vibrations, and the polarisability is by Clausius and Mossotti's relation. A single permittivity is a mean over directions, and the single index and the reflectance follow from the mean electronic permittivity. The principal indices are listed lowest first, and the birefringence is their spread.", "Tensors have x along a and y in the plane of a and b, and a Born tensor is that of the atom at its site's listed position, with a row for each direction of the field.", "The structure's stability wasn't tested in HSE06.", "The remaining notes are on the crystal's structure and ground state.", "Without a U, the gap in r²SCAN+rVV10 of a compound with moments on an open d shell can be several times too narrow.", "r²SCAN+rVV10 can choose the wrong magnetic order, or give one to a crystal that really has none."], "caution": "Some of these results are doubtful; see the notes after them.", "structure": {"origin_choice": 2, "cell": {"a": 4.389, "c": 8.779}, "sites": [["Cs", "2c", 0.25, 0.25, 0.3537], ["Mn", "2a", 0.75, 0.25, 0], ["As", "2c", 0.25, 0.25, 0.8413]], "relaxed_in": "r²SCAN+rVV10", "starting_structure": "a calculated one from the Materials Project"}, "values": {"electronic_permittivity": 7.07, "refractive_index": 2.66, "principal_refractive_indices": [2.382, 2.787, 2.787], "birefringence": 0.405, "reflectance_below_the_gap": 0.206, "electronic_polarisability_Å3_per_formula_unit": 13.5, "electronic_permittivity_tensor": [[7.77, 0, 0], [0, 7.77, 0], [0, 0, 5.67]], "born_charges_e": [{"site": "Cs", "mean": 1.26, "tensor": [[1.21, 0, 0], [0, 1.21, 0], [0, 0, 1.37]]}, {"site": "Mn", "mean": 1.25, "tensor": [[1.72, 0, 0], [0, 1.72, 0], [0, 0, 0.32]]}, {"site": "As", "mean": -2.52, "tensor": [[-2.93, 0, 0], [0, -2.93, 0], [0, 0, -1.69]]}]}, "ground_state": {"method": "r²SCAN+rVV10", "program": "dft", "energy_above_hull_meV_per_atom": 0, "magnetic_order": "antiferromagnetic"}, "notes_on_the_results": {"notes": ["Where the gap without exact exchange is narrow or closed, as it is here, HSE06's electronic permittivity can be far off.", "The remaining notes are on the crystal's structure and ground state.", "The crystal's relaxation moved far from the starting structure."]}, "run_times": {"this_property": ["HSE06 single point (12 atoms, 32 k-points, spin-polarised): 28 s on 16 vCPUs (AMD EPYC).", "HSE06 DFPT permittivity and Born charges with their ground state (12 atoms, 32 k-points, 576-point k-mesh for the field's response in a reduced basis, 9-point k-mesh for the exact exchange in that response, spin-polarised): 82 min on 32 vCPUs (Intel Xeon).", "Together these used 44 vCPU-hours."]}}